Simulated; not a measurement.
{"series": "Core levels after adsorption of SiH2(NHtBu)2 on hydroxylated crystalline oxides", "what_changes": "the oxide", "about": "These values are gathered from the members' own records, and the series may have further members that aren't given here. A pair of members is compared in the methods that have both. The methods disagree on it if two put it in opposite orders, each by more than any stated margin, and it's otherwise too close to tell if one is within that margin. Signs are counted likewise. A percentage is null where the mean size is within the margin. Agreement between methods doesn't show that they're right.", "quantities": [{"quantity": "Si 2p3/2 binding energy from the clean face's vacuum level, in eV", "methods_and_checks": ["Plane-wave PAW DFT in VASP 6.6.1, as the difference of total energies with and without a core hole, corrected on a surface for the hole's periodic images. Each functional takes the same structure, which r²SCAN+rVV10 in our DFT code relaxed, mostly from a learned potential's proposal. Each element's binding energies are tied to one measured line, so the functionals' agreement on their size shows little, and it's their changes between members that test them. The runs have a frozen core, and on our test molecules r²SCAN's 2p shifts of Al, Si, P and S were on average 6 to 7% larger than all-electron PySCF's, by up to 0.6 eV, and some metals' were off by as large a share or more. A small shift whose initial- and final-state parts nearly cancel can be off by a larger one. A member with unlike atoms of an element gives the sort that its note names. Unless the quantity names an element, that atom can be of another element from one member to the next, as the one that binds comes first. Outside metals each face has its own zero, its vacuum level, so a change of binding energy between faces includes that of their potentials, and spectra wouldn't show it as it stands. Members can differ in their site and coverage, and their own records have the known errors."], "members": [{"member": "hydroxylated α-Al₂O₃(0001), with 15.3 bridging OH per nm²", "note": "2p3/2 of Si in SiH2(NHtBu)2 (which has no bond to the surface), bonded to 2 H and 2 N; its sort is unchecked against measurements", "r²SCAN": 105.53, "HSE06": 105.57, "PBEsol": 105.45}, {"member": "α-cristobalite SiO₂(101) with 4.9 single silanols per nm²", "note": "2p3/2 of Si in SiH2(NHtBu)2 (which has no bond to the surface), bonded to 2 H and 2 N; its sort is unchecked against measurements", "r²SCAN": 106.86, "HSE06": 106.9, "PBEsol": 106.78}, {"member": "hydroxylated monoclinic ZrO₂(-111), with 4.5 bridging OH per nm²", "note": "2p3/2 of Si in SiH2(NHtBu)2, bonded to 2 H and 2 N, and to O of the surface; its sort is unchecked against measurements", "r²SCAN": 105.89, "HSE06": 105.97, "PBEsol": 105.78}, {"member": "hydroxylated monoclinic HfO₂(-111), with 2.3 terminal OH and 2.3 bridging OH per nm²", "note": "2p3/2 of Si in SiH2(NHtBu)2, bonded to 2 H and 2 N, and to O of the surface; its sort is unchecked against measurements", "r²SCAN": 105.84, "HSE06": 105.91, "PBEsol": 105.74}], "agreement": {"margin": 0.1, "all methods": {"on_each_member's_sign": {"agree": 4, "disagree": 0}, "on_each_pair's_order": {"agree": 5, "disagree": 0, "too_close_to_tell": 1}}, "HSE06 against r²SCAN": {"on_each_member's_sign": {"agree": 4, "disagree": 0}, "on_each_pair's_order": {"agree": 5, "disagree": 0, "too_close_to_tell": 1}, "mean_difference": 0.0575, "mean_absolute_difference_as_percent_of_the_mean_size": 0.1, "mean_absolute_difference_in_changes_between_members_as_percent_of_their_mean_size": 3.7}, "PBEsol against r²SCAN": {"on_each_member's_sign": {"agree": 4, "disagree": 0}, "on_each_pair's_order": {"agree": 5, "disagree": 0, "too_close_to_tell": 1}, "mean_difference": -0.0925, "mean_absolute_difference_as_percent_of_the_mean_size": 0.1, "mean_absolute_difference_in_changes_between_members_as_percent_of_their_mean_size": 2.7}}}, {"quantity": "shift from free SiH2(NHtBu)2's Si bonded to 2 H and 2 N, in eV", "methods_and_checks": ["Plane-wave PAW DFT in VASP 6.6.1, as the difference of total energies with and without a core hole, corrected on a surface for the hole's periodic images. Each functional takes the same structure, which r²SCAN+rVV10 in our DFT code relaxed, mostly from a learned potential's proposal. Each element's binding energies are tied to one measured line, so the functionals' agreement on their size shows little, and it's their changes between members that test them. The runs have a frozen core, and on our test molecules r²SCAN's 2p shifts of Al, Si, P and S were on average 6 to 7% larger than all-electron PySCF's, by up to 0.6 eV, and some metals' were off by as large a share or more. A small shift whose initial- and final-state parts nearly cancel can be off by a larger one. A member with unlike atoms of an element gives the sort that its note names. Unless the quantity names an element, that atom can be of another element from one member to the next, as the one that binds comes first. Outside metals each face has its own zero, its vacuum level, so a change of binding energy between faces includes that of their potentials, and spectra wouldn't show it as it stands. Members can differ in their site and coverage, and their own records have the known errors."], "members": [{"member": "hydroxylated α-Al₂O₃(0001), with 15.3 bridging OH per nm²", "note": "2p3/2 of Si in SiH2(NHtBu)2 (which has no bond to the surface), bonded to 2 H and 2 N; counted from free SiH2(NHtBu)2's Si bonded to 2 H and 2 N; its sort is unchecked against measurements", "r²SCAN": -0.74, "HSE06": -0.74, "PBEsol": -0.76}, {"member": "α-cristobalite SiO₂(101) with 4.9 single silanols per nm²", "note": "2p3/2 of Si in SiH2(NHtBu)2 (which has no bond to the surface), bonded to 2 H and 2 N; counted from free SiH2(NHtBu)2's Si bonded to 2 H and 2 N; its sort is unchecked against measurements", "r²SCAN": 0.59, "HSE06": 0.59, "PBEsol": 0.57}, {"member": "hydroxylated monoclinic ZrO₂(-111), with 4.5 bridging OH per nm²", "note": "2p3/2 of Si in SiH2(NHtBu)2, bonded to 2 H and 2 N, and to O of the surface; counted from free SiH2(NHtBu)2's Si bonded to 2 H and 2 N; its sort is unchecked against measurements", "r²SCAN": -0.38, "HSE06": -0.34, "PBEsol": -0.44}, {"member": "hydroxylated monoclinic HfO₂(-111), with 2.3 terminal OH and 2.3 bridging OH per nm²", "note": "2p3/2 of Si in SiH2(NHtBu)2, bonded to 2 H and 2 N, and to O of the surface; counted from free SiH2(NHtBu)2's Si bonded to 2 H and 2 N; its sort is unchecked against measurements", "r²SCAN": -0.43, "HSE06": -0.4, "PBEsol": -0.47}], "agreement": {"margin": 0.1, "all methods": {"on_each_member's_sign": {"agree": 4, "disagree": 0}, "on_each_pair's_order": {"agree": 5, "disagree": 0, "too_close_to_tell": 1}}, "HSE06 against r²SCAN": {"on_each_member's_sign": {"agree": 4, "disagree": 0}, "on_each_pair's_order": {"agree": 5, "disagree": 0, "too_close_to_tell": 1}, "mean_difference": 0.0175, "mean_absolute_difference_as_percent_of_the_mean_size": 3.3, "mean_absolute_difference_in_changes_between_members_as_percent_of_their_mean_size": 3.7}, "PBEsol against r²SCAN": {"on_each_member's_sign": {"agree": 4, "disagree": 0}, "on_each_pair's_order": {"agree": 5, "disagree": 0, "too_close_to_tell": 1}, "mean_difference": -0.035, "mean_absolute_difference_as_percent_of_the_mean_size": 6.5, "mean_absolute_difference_in_changes_between_members_as_percent_of_their_mean_size": 3.5}}}, {"quantity": "N 1s binding energy from the clean face's vacuum level, in eV", "methods_and_checks": ["Plane-wave PAW DFT in VASP 6.6.1, as the difference of total energies with and without a core hole, corrected on a surface for the hole's periodic images. Each functional takes the same structure, which r²SCAN+rVV10 in our DFT code relaxed, mostly from a learned potential's proposal. Each element's binding energies are tied to one measured line, so the functionals' agreement on their size shows little, and it's their changes between members that test them. The runs have a frozen core, and on our test molecules r²SCAN's 2p shifts of Al, Si, P and S were on average 6 to 7% larger than all-electron PySCF's, by up to 0.6 eV, and some metals' were off by as large a share or more. A small shift whose initial- and final-state parts nearly cancel can be off by a larger one. A member with unlike atoms of an element gives the sort that its note names. Unless the quantity names an element, that atom can be of another element from one member to the next, as the one that binds comes first. Outside metals each face has its own zero, its vacuum level, so a change of binding energy between faces includes that of their potentials, and spectra wouldn't show it as it stands. Members can differ in their site and coverage, and their own records have the known errors."], "members": [{"member": "hydroxylated α-Al₂O₃(0001), with 15.3 bridging OH per nm²", "note": "1s of N in SiH2(NHtBu)2 (which has no bond to the surface), bonded to H, C and Si; the mean of 1 at 402.44 and 1 at 402.89 in r²SCAN; its sort is unchecked against measurements", "r²SCAN": 402.66, "HSE06": 402.68, "PBEsol": 402.75}, {"member": "α-cristobalite SiO₂(101) with 4.9 single silanols per nm²", "note": "1s of N in SiH2(NHtBu)2 (which has no bond to the surface), bonded to H, C and Si; its sort is unchecked against measurements", "r²SCAN": 404.15, "HSE06": 404.19, "PBEsol": 404.24}, {"member": "hydroxylated monoclinic ZrO₂(-111), with 4.5 bridging OH per nm²", "note": "1s of N in SiH2(NHtBu)2, bonded to H, C and Si, and to Zr of the surface; its sort is unchecked against measurements", "r²SCAN": 402.99, "HSE06": 403.06, "PBEsol": 403.09}, {"member": "hydroxylated monoclinic HfO₂(-111), with 2.3 terminal OH and 2.3 bridging OH per nm²", "note": "1s of N in SiH2(NHtBu)2, bonded to H, C and Si, and to Hf of the surface; its sort is unchecked against measurements", "r²SCAN": 402.7, "HSE06": 402.76, "PBEsol": 402.82}], "agreement": {"margin": 0.1, "all methods": {"on_each_member's_sign": {"agree": 4, "disagree": 0}, "on_each_pair's_order": {"agree": 5, "disagree": 0, "too_close_to_tell": 1}}, "HSE06 against r²SCAN": {"on_each_member's_sign": {"agree": 4, "disagree": 0}, "on_each_pair's_order": {"agree": 5, "disagree": 0, "too_close_to_tell": 1}, "mean_difference": 0.0475, "mean_absolute_difference_as_percent_of_the_mean_size": 0.0, "mean_absolute_difference_in_changes_between_members_as_percent_of_their_mean_size": 3.6}, "PBEsol against r²SCAN": {"on_each_member's_sign": {"agree": 4, "disagree": 0}, "on_each_pair's_order": {"agree": 5, "disagree": 0, "too_close_to_tell": 1}, "mean_difference": 0.1, "mean_absolute_difference_as_percent_of_the_mean_size": 0.0, "mean_absolute_difference_in_changes_between_members_as_percent_of_their_mean_size": 2.1}}}, {"quantity": "shift from free SiH2(NHtBu)2's N bonded to H, C and Si, in eV", "methods_and_checks": ["Plane-wave PAW DFT in VASP 6.6.1, as the difference of total energies with and without a core hole, corrected on a surface for the hole's periodic images. Each functional takes the same structure, which r²SCAN+rVV10 in our DFT code relaxed, mostly from a learned potential's proposal. Each element's binding energies are tied to one measured line, so the functionals' agreement on their size shows little, and it's their changes between members that test them. The runs have a frozen core, and on our test molecules r²SCAN's 2p shifts of Al, Si, P and S were on average 6 to 7% larger than all-electron PySCF's, by up to 0.6 eV, and some metals' were off by as large a share or more. A small shift whose initial- and final-state parts nearly cancel can be off by a larger one. A member with unlike atoms of an element gives the sort that its note names. Unless the quantity names an element, that atom can be of another element from one member to the next, as the one that binds comes first. Outside metals each face has its own zero, its vacuum level, so a change of binding energy between faces includes that of their potentials, and spectra wouldn't show it as it stands. Members can differ in their site and coverage, and their own records have the known errors."], "members": [{"member": "hydroxylated α-Al₂O₃(0001), with 15.3 bridging OH per nm²", "note": "1s of N in SiH2(NHtBu)2 (which has no bond to the surface), bonded to H, C and Si; the mean of 1 at -1.10 and 1 at -0.68 in r²SCAN; counted from free SiH2(NHtBu)2's N bonded to H, C and Si; its sort is unchecked against measurements", "r²SCAN": -0.89, "HSE06": -0.88, "PBEsol": -0.92}, {"member": "α-cristobalite SiO₂(101) with 4.9 single silanols per nm²", "note": "1s of N in SiH2(NHtBu)2 (which has no bond to the surface), bonded to H, C and Si; counted from free SiH2(NHtBu)2's N bonded to H, C and Si; its sort is unchecked against measurements", "r²SCAN": 0.59, "HSE06": 0.63, "PBEsol": 0.58}, {"member": "hydroxylated monoclinic ZrO₂(-111), with 4.5 bridging OH per nm²", "note": "1s of N in SiH2(NHtBu)2, bonded to H, C and Si, and to Zr of the surface; counted from free SiH2(NHtBu)2's N bonded to H, C and Si; its sort is unchecked against measurements", "r²SCAN": -0.55, "HSE06": -0.48, "PBEsol": -0.56}, {"member": "hydroxylated monoclinic HfO₂(-111), with 2.3 terminal OH and 2.3 bridging OH per nm²", "note": "1s of N in SiH2(NHtBu)2, bonded to H, C and Si, and to Hf of the surface; counted from free SiH2(NHtBu)2's N bonded to H, C and Si; its sort is unchecked against measurements", "r²SCAN": -0.86, "HSE06": -0.8, "PBEsol": -0.85}], "agreement": {"margin": 0.1, "all methods": {"on_each_member's_sign": {"agree": 4, "disagree": 0}, "on_each_pair's_order": {"agree": 5, "disagree": 0, "too_close_to_tell": 1}}, "HSE06 against r²SCAN": {"on_each_member's_sign": {"agree": 4, "disagree": 0}, "on_each_pair's_order": {"agree": 5, "disagree": 0, "too_close_to_tell": 1}, "mean_difference": 0.045, "mean_absolute_difference_as_percent_of_the_mean_size": 6.2, "mean_absolute_difference_in_changes_between_members_as_percent_of_their_mean_size": 4.2}, "PBEsol against r²SCAN": {"on_each_member's_sign": {"agree": 4, "disagree": 0}, "on_each_pair's_order": {"agree": 5, "disagree": 0, "too_close_to_tell": 1}, "mean_difference": -0.01, "mean_absolute_difference_as_percent_of_the_mean_size": 2.1, "mean_absolute_difference_in_changes_between_members_as_percent_of_their_mean_size": 2.5}}}, {"quantity": "C 1s binding energy from the clean face's vacuum level, in eV", "methods_and_checks": ["Plane-wave PAW DFT in VASP 6.6.1, as the difference of total energies with and without a core hole, corrected on a surface for the hole's periodic images. Each functional takes the same structure, which r²SCAN+rVV10 in our DFT code relaxed, mostly from a learned potential's proposal. Each element's binding energies are tied to one measured line, so the functionals' agreement on their size shows little, and it's their changes between members that test them. The runs have a frozen core, and on our test molecules r²SCAN's 2p shifts of Al, Si, P and S were on average 6 to 7% larger than all-electron PySCF's, by up to 0.6 eV, and some metals' were off by as large a share or more. A small shift whose initial- and final-state parts nearly cancel can be off by a larger one. A member with unlike atoms of an element gives the sort that its note names. Unless the quantity names an element, that atom can be of another element from one member to the next, as the one that binds comes first. Outside metals each face has its own zero, its vacuum level, so a change of binding energy between faces includes that of their potentials, and spectra wouldn't show it as it stands. Members can differ in their site and coverage, and their own records have the known errors."], "members": [{"member": "hydroxylated α-Al₂O₃(0001), with 15.3 bridging OH per nm²", "note": "1s of C in SiH2(NHtBu)2 (which has no bond to the surface), bonded to N and 3 C; its sort is unchecked against measurements", "r²SCAN": 290.63, "HSE06": 290.7, "PBEsol": 290.71}, {"member": "α-cristobalite SiO₂(101) with 4.9 single silanols per nm²", "note": "1s of C in SiH2(NHtBu)2 (which has no bond to the surface), bonded to N and 3 C; its sort is unchecked against measurements", "r²SCAN": 291.78, "HSE06": 291.85, "PBEsol": 291.84}, {"member": "hydroxylated monoclinic ZrO₂(-111), with 4.5 bridging OH per nm²", "note": "1s of C in SiH2(NHtBu)2, bonded to N and 3 C; its sort is unchecked against measurements", "r²SCAN": 290.62, "HSE06": 290.69, "PBEsol": 290.73}, {"member": "hydroxylated monoclinic HfO₂(-111), with 2.3 terminal OH and 2.3 bridging OH per nm²", "note": "1s of C in SiH2(NHtBu)2, bonded to N and 3 C; its sort is unchecked against measurements", "r²SCAN": 290.73, "HSE06": 290.81, "PBEsol": 290.81}], "agreement": {"margin": 0.1, "all methods": {"on_each_member's_sign": {"agree": 4, "disagree": 0}, "on_each_pair's_order": {"agree": 3, "disagree": 0, "too_close_to_tell": 3}}, "HSE06 against r²SCAN": {"on_each_member's_sign": {"agree": 4, "disagree": 0}, "on_each_pair's_order": {"agree": 4, "disagree": 0, "too_close_to_tell": 2}, "mean_difference": 0.0725, "mean_absolute_difference_as_percent_of_the_mean_size": 0.0, "mean_absolute_difference_in_changes_between_members_as_percent_of_their_mean_size": 0.8}, "PBEsol against r²SCAN": {"on_each_member's_sign": {"agree": 4, "disagree": 0}, "on_each_pair's_order": {"agree": 3, "disagree": 0, "too_close_to_tell": 3}, "mean_difference": 0.0825, "mean_absolute_difference_as_percent_of_the_mean_size": 0.0, "mean_absolute_difference_in_changes_between_members_as_percent_of_their_mean_size": 4.2}}}, {"quantity": "shift from free SiH2(NHtBu)2's C bonded to N and 3 C, in eV", "methods_and_checks": ["Plane-wave PAW DFT in VASP 6.6.1, as the difference of total energies with and without a core hole, corrected on a surface for the hole's periodic images. Each functional takes the same structure, which r²SCAN+rVV10 in our DFT code relaxed, mostly from a learned potential's proposal. Each element's binding energies are tied to one measured line, so the functionals' agreement on their size shows little, and it's their changes between members that test them. The runs have a frozen core, and on our test molecules r²SCAN's 2p shifts of Al, Si, P and S were on average 6 to 7% larger than all-electron PySCF's, by up to 0.6 eV, and some metals' were off by as large a share or more. A small shift whose initial- and final-state parts nearly cancel can be off by a larger one. A member with unlike atoms of an element gives the sort that its note names. Unless the quantity names an element, that atom can be of another element from one member to the next, as the one that binds comes first. Outside metals each face has its own zero, its vacuum level, so a change of binding energy between faces includes that of their potentials, and spectra wouldn't show it as it stands. Members can differ in their site and coverage, and their own records have the known errors."], "members": [{"member": "hydroxylated α-Al₂O₃(0001), with 15.3 bridging OH per nm²", "note": "1s of C in SiH2(NHtBu)2 (which has no bond to the surface), bonded to N and 3 C; counted from free SiH2(NHtBu)2's C bonded to N and 3 C; its sort is unchecked against measurements", "r²SCAN": -0.77, "HSE06": -0.77, "PBEsol": -0.8}, {"member": "α-cristobalite SiO₂(101) with 4.9 single silanols per nm²", "note": "1s of C in SiH2(NHtBu)2 (which has no bond to the surface), bonded to N and 3 C; counted from free SiH2(NHtBu)2's C bonded to N and 3 C; its sort is unchecked against measurements", "r²SCAN": 0.37, "HSE06": 0.38, "PBEsol": 0.33}, {"member": "hydroxylated monoclinic ZrO₂(-111), with 4.5 bridging OH per nm²", "note": "1s of C in SiH2(NHtBu)2, bonded to N and 3 C; counted from free SiH2(NHtBu)2's C bonded to N and 3 C; its sort is unchecked against measurements", "r²SCAN": -0.79, "HSE06": -0.78, "PBEsol": -0.78}, {"member": "hydroxylated monoclinic HfO₂(-111), with 2.3 terminal OH and 2.3 bridging OH per nm²", "note": "1s of C in SiH2(NHtBu)2, bonded to N and 3 C; counted from free SiH2(NHtBu)2's C bonded to N and 3 C; its sort is unchecked against measurements", "r²SCAN": -0.68, "HSE06": -0.65, "PBEsol": -0.7}], "agreement": {"margin": 0.1, "all methods": {"on_each_member's_sign": {"agree": 4, "disagree": 0}, "on_each_pair's_order": {"agree": 3, "disagree": 0, "too_close_to_tell": 3}}, "HSE06 against r²SCAN": {"on_each_member's_sign": {"agree": 4, "disagree": 0}, "on_each_pair's_order": {"agree": 4, "disagree": 0, "too_close_to_tell": 2}, "mean_difference": 0.0125, "mean_absolute_difference_as_percent_of_the_mean_size": 1.9, "mean_absolute_difference_in_changes_between_members_as_percent_of_their_mean_size": 2.5}, "PBEsol against r²SCAN": {"on_each_member's_sign": {"agree": 4, "disagree": 0}, "on_each_pair's_order": {"agree": 3, "disagree": 0, "too_close_to_tell": 3}, "mean_difference": -0.02, "mean_absolute_difference_as_percent_of_the_mean_size": 3.8, "mean_absolute_difference_in_changes_between_members_as_percent_of_their_mean_size": 4.5}}}, {"quantity": "shift from free SiH2(NHtBu)2's C bonded to 3 H and C, in eV", "methods_and_checks": ["Plane-wave PAW DFT in VASP 6.6.1, as the difference of total energies with and without a core hole, corrected on a surface for the hole's periodic images. Each functional takes the same structure, which r²SCAN+rVV10 in our DFT code relaxed, mostly from a learned potential's proposal. Each element's binding energies are tied to one measured line, so the functionals' agreement on their size shows little, and it's their changes between members that test them. The runs have a frozen core, and on our test molecules r²SCAN's 2p shifts of Al, Si, P and S were on average 6 to 7% larger than all-electron PySCF's, by up to 0.6 eV, and some metals' were off by as large a share or more. A small shift whose initial- and final-state parts nearly cancel can be off by a larger one. A member with unlike atoms of an element gives the sort that its note names. Unless the quantity names an element, that atom can be of another element from one member to the next, as the one that binds comes first. Outside metals each face has its own zero, its vacuum level, so a change of binding energy between faces includes that of their potentials, and spectra wouldn't show it as it stands. Members can differ in their site and coverage, and their own records have the known errors."], "members": [{"member": "hydroxylated α-Al₂O₃(0001), with 15.3 bridging OH per nm²", "note": "1s of C in SiH2(NHtBu)2 (which has no bond to the surface), bonded to 3 H and C; counted from free SiH2(NHtBu)2's C bonded to 3 H and C; its sort is unchecked against measurements", "r²SCAN": -0.74, "HSE06": -0.73, "PBEsol": -0.77}, {"member": "α-cristobalite SiO₂(101) with 4.9 single silanols per nm²", "note": "1s of C in SiH2(NHtBu)2 (which has no bond to the surface), bonded to 3 H and C; counted from free SiH2(NHtBu)2's C bonded to 3 H and C; its sort is unchecked against measurements", "r²SCAN": 0.24, "HSE06": 0.24, "PBEsol": 0.22}, {"member": "hydroxylated monoclinic ZrO₂(-111), with 4.5 bridging OH per nm²", "note": "1s of C in SiH2(NHtBu)2, bonded to 3 H and C; counted from free SiH2(NHtBu)2's C bonded to 3 H and C; its sort is unchecked against measurements", "r²SCAN": -0.83, "HSE06": -0.82, "PBEsol": -0.84}, {"member": "hydroxylated monoclinic HfO₂(-111), with 2.3 terminal OH and 2.3 bridging OH per nm²", "note": "1s of C in SiH2(NHtBu)2, bonded to 3 H and C; counted from free SiH2(NHtBu)2's C bonded to 3 H and C; its sort is unchecked against measurements", "r²SCAN": -0.77, "HSE06": -0.75, "PBEsol": -0.8}], "agreement": {"margin": 0.1, "all methods": {"on_each_member's_sign": {"agree": 4, "disagree": 0}, "on_each_pair's_order": {"agree": 3, "disagree": 0, "too_close_to_tell": 3}}, "HSE06 against r²SCAN": {"on_each_member's_sign": {"agree": 4, "disagree": 0}, "on_each_pair's_order": {"agree": 3, "disagree": 0, "too_close_to_tell": 3}, "mean_difference": 0.01, "mean_absolute_difference_as_percent_of_the_mean_size": 1.6, "mean_absolute_difference_in_changes_between_members_as_percent_of_their_mean_size": 1.9}, "PBEsol against r²SCAN": {"on_each_member's_sign": {"agree": 4, "disagree": 0}, "on_each_pair's_order": {"agree": 3, "disagree": 0, "too_close_to_tell": 3}, "mean_difference": -0.0225, "mean_absolute_difference_as_percent_of_the_mean_size": 3.5, "mean_absolute_difference_in_changes_between_members_as_percent_of_their_mean_size": 2.2}}}, {"quantity": "shift from the substrate's own line, of a surface atom that the species has changed, in eV", "methods_and_checks": ["Plane-wave PAW DFT in VASP 6.6.1, as the difference of total energies with and without a core hole, corrected on a surface for the hole's periodic images. Each functional takes the same structure, which r²SCAN+rVV10 in our DFT code relaxed, mostly from a learned potential's proposal. Each element's binding energies are tied to one measured line, so the functionals' agreement on their size shows little, and it's their changes between members that test them. The runs have a frozen core, and on our test molecules r²SCAN's 2p shifts of Al, Si, P and S were on average 6 to 7% larger than all-electron PySCF's, by up to 0.6 eV, and some metals' were off by as large a share or more. A small shift whose initial- and final-state parts nearly cancel can be off by a larger one. A member with unlike atoms of an element gives the sort that its note names. Unless the quantity names an element, that atom can be of another element from one member to the next, as the one that binds comes first. Outside metals each face has its own zero, its vacuum level, so a change of binding energy between faces includes that of their potentials, and spectra wouldn't show it as it stands. Members can differ in their site and coverage, and their own records have the known errors."], "members": [{"member": "hydroxylated monoclinic ZrO₂(-111), with 4.5 bridging OH per nm²", "note": "3d5/2 of surface Zr bonded to 6 O, and to N of the species; its sort is unchecked against measurements", "r²SCAN": -0.19, "HSE06": -0.19, "PBEsol": -0.17}, {"member": "hydroxylated monoclinic HfO₂(-111), with 2.3 terminal OH and 2.3 bridging OH per nm²", "note": "4f7/2 of surface Hf bonded to 6 O, and to N of the species; its sort is unchecked against measurements", "r²SCAN": -0.05, "HSE06": -0.04, "PBEsol": -0.05}], "agreement": {"margin": 0.1, "all methods": {"on_each_member's_sign": {"agree": 1, "disagree": 0, "too_close_to_tell": 1}, "on_each_pair's_order": {"agree": 1, "disagree": 0}}, "HSE06 against r²SCAN": {"on_each_member's_sign": {"agree": 1, "disagree": 0, "too_close_to_tell": 1}, "on_each_pair's_order": {"agree": 1, "disagree": 0}, "mean_difference": 0.005, "mean_absolute_difference_as_percent_of_the_mean_size": 4.2, "mean_absolute_difference_in_changes_between_members_as_percent_of_their_mean_size": 7.1}, "PBEsol against r²SCAN": {"on_each_member's_sign": {"agree": 1, "disagree": 0, "too_close_to_tell": 1}, "on_each_pair's_order": {"agree": 1, "disagree": 0}, "mean_difference": 0.01, "mean_absolute_difference_as_percent_of_the_mean_size": 8.3, "mean_absolute_difference_in_changes_between_members_as_percent_of_their_mean_size": 14.3}}}]}